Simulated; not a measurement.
{"formula": "CsFe3(SeO3)2F6", "space_group": "P-3m1", "property": "phonon spectrum", "method": {"name": "harmonic phonons by finite displacements in r²SCAN+U", "program": "The DFT code for the forces and phonopy 4.13 for the interpolation, with our own scripts for the force constants and sums", "known_error": "In our tests of r²SCAN on magnetic insulators, mostly with a U, the highest optical frequency at Γ, without any longitudinal shift, was typically 1% from the measured one and at worst 35% (17 crystals), and the entropy, which lacks the spins' part, up to 22% too low (4)."}, "notes": ["The force constants are from frozen waves at 4 distinct wavevectors, on a superlattice that is at least 10 Å across.", "The LO–TO splitting is from Born charges and ε∞ found by perturbation theory with PBEsol+U, on the crystal as relaxed in PBEsol+U, with a U of 3.5 eV on Fe, so the longitudinal modes and the highest frequency are less sure than the rest.", "The optical frequencies at Γ are without the shift of the longitudinal modes.", "The sums over the modes are given whether or not the crystal survives to each temperature, and leave out anharmonicity, thermal expansion and the spins' part.", "The forces are those of its calculated ferrimagnetic order at 0 K.", "An instability between the calculated wavevectors could be missed, as could a weak one to a uniform strain.", "The Debye temperature is that of a Debye spectrum with the same mean frequency, and can lie far from the usual one, which rests on the sound waves.", "The dispersion's lines are in the reciprocal axes of the conventional cell, and run from Γ up to the wave that doubles the primitive cell. A point with * is interpolated, which is least sure for the lowest branches, and can make a real mode imaginary. At ζ = 0 the longitudinal modes have their shift for that direction.", "The remaining notes are on the crystal's structure and ground state.", "In our tests on oxides, the gap in r²SCAN with a U missed measured ones by 0.5 eV on average, and was about as often too wide as too narrow.", "r²SCAN+U can choose the wrong magnetic order, or give one to a crystal that really has none."], "caution": "The crystal's structure or ground state is in some doubt; see the notes after the results.", "values": {"has_imaginary_modes": false, "highest_frequency_cm-1": 840, "optical_frequencies_at_gamma_cm-1": [39, 56, 56, 67, 67, 67, 84, 84, 94, 101, 101, 110, 157, 174, 176, 181, 181, 215, 215, 216, 232, 232, 260, 264, 264, 268, 268, 286, 302, 307, 307, 315, 315, 396, 396, 435, 435, 462, 462, 478, 478, 535, 592, 596, 607, 672, 672, 675, 675, 839, 839], "highest_longitudinal_frequency_at_gamma_cm-1": 840, "frequencies_at_zone_boundary_cm-1": {"A": [25, 25, 36, 38, 43, 43, 64, 69, 69, 86, 86, 94, 101, 101, 116, 157, 175, 176, 181, 181, 214, 214, 217, 232, 232, 264, 264, 269, 269, 277, 286, 303, 306, 306, 316, 316, 395, 395, 437, 437, 460, 460, 479, 479, 593, 593, 607, 616, 672, 672, 675, 675, 839, 840], "L": [44, 51, 54, 56, 76, 79, 99, 99, 104, 116, 117, 125, 145, 147, 155, 164, 168, 183, 192, 196, 202, 208, 209, 214, 226, 230, 248, 251, 278, 280, 293, 295, 304, 333, 336, 339, 406, 437, 445, 452, 454, 465, 468, 494, 542, 556, 564, 591, 675, 677, 786, 792, 826, 827], "M": [44, 51, 53, 55, 76, 83, 99, 99, 102, 116, 117, 125, 145, 146, 155, 165, 168, 183, 192, 196, 203, 208, 208, 214, 226, 230, 248, 250, 278, 281, 293, 293, 304, 334, 338, 338, 406, 440, 446, 449, 453, 461, 468, 499, 537, 554, 566, 592, 675, 677, 786, 793, 825, 829]}, "dispersion_cm-1": {"(ζ, 0, 0)": {"ζ = 0": [0, 0, 0, 39, 56, 58, 67, 67, 67, 84, 84, 94, 101, 104, 110, 157, 174, 176, 181, 182, 215, 215, 216, 232, 249, 260, 264, 264, 268, 281, 286, 302, 307, 307, 315, 349, 396, 396, 435, 435, 462, 462, 478, 518, 535, 592, 596, 607, 672, 675, 675, 779, 839, 839], "ζ = 1/4*": [41, 44, 54, 54, 65, 65, 82, 84, 93, 100, 100, 114, 124, 129, 139, 157, 158, 178, 186, 188, 190, 214, 227, 233, 235, 243, 246, 261, 279, 284, 285, 295, 306, 319, 330, 344, 401, 414, 439, 441, 458, 469, 474, 519, 534, 567, 580, 596, 672, 677, 736, 787, 835, 835], "ζ = 1/2": [44, 51, 53, 55, 76, 83, 99, 99, 102, 116, 117, 125, 145, 146, 155, 165, 168, 183, 192, 196, 203, 208, 208, 214, 226, 230, 248, 250, 278, 281, 293, 293, 304, 334, 338, 338, 406, 440, 446, 449, 453, 461, 468, 499, 537, 554, 566, 592, 675, 677, 786, 793, 825, 829]}, "(ζ, ζ, 0)": {"ζ = 0": [0, 0, 0, 39, 56, 58, 67, 67, 67, 84, 84, 94, 101, 104, 110, 157, 174, 176, 181, 182, 215, 215, 216, 232, 249, 260, 264, 264, 268, 281, 286, 302, 307, 307, 315, 349, 396, 396, 435, 435, 462, 462, 478, 518, 535, 592, 596, 607, 672, 675, 675, 779, 839, 839], "ζ = 1/3*": [53, 53, 55, 90, 90, 99, 99, 120, 122, 122, 126, 129, 131, 131, 154, 166, 168, 168, 170, 170, 214, 214, 218, 222, 229, 229, 255, 255, 267, 291, 291, 302, 304, 316, 336, 336, 420, 420, 451, 454, 454, 457, 465, 526, 526, 559, 559, 579, 680, 686, 794, 794, 820, 820], "ζ = 1/2": [44, 51, 53, 55, 76, 83, 99, 99, 102, 116, 117, 125, 145, 146, 155, 165, 168, 183, 192, 196, 203, 208, 208, 214, 226, 230, 248, 250, 278, 281, 293, 293, 304, 334, 338, 338, 406, 440, 446, 449, 453, 461, 468, 499, 537, 554, 566, 592, 675, 677, 786, 793, 825, 829]}, "(0, 0, ζ)": {"ζ = 0": [0, 0, 0, 39, 56, 56, 67, 67, 81, 84, 84, 94, 101, 101, 110, 157, 176, 177, 181, 181, 215, 215, 216, 232, 232, 264, 264, 268, 268, 275, 286, 303, 307, 307, 315, 315, 396, 396, 435, 435, 462, 462, 478, 478, 592, 592, 607, 609, 672, 672, 675, 675, 839, 840], "ζ = 1/4*": [16, 16, 23, 38, 50, 50, 68, 68, 74, 85, 85, 94, 101, 101, 113, 157, 176, 176, 181, 181, 215, 215, 216, 232, 232, 264, 264, 269, 269, 276, 286, 303, 306, 306, 316, 316, 395, 395, 436, 436, 461, 461, 478, 478, 592, 593, 607, 613, 672, 672, 675, 675, 839, 840], "ζ = 1/2": [25, 25, 36, 38, 43, 43, 64, 69, 69, 86, 86, 94, 101, 101, 116, 157, 175, 176, 181, 181, 214, 214, 217, 232, 232, 264, 264, 269, 269, 277, 286, 303, 306, 306, 316, 316, 395, 395, 437, 437, 460, 460, 479, 479, 593, 593, 607, 616, 672, 672, 675, 675, 839, 840]}}, "density_of_states": {"bin_width_cm-1": 50, "percent_of_modes": [2, 13, 12, 10, 12, 9, 8, 0, 6, 6, 3, 6, 0, 4, 1, 3, 4]}, "mean_frequency_cm-1": 314, "mean_frequency_by_element_cm-1": {"Cs": 55, "Fe": 270, "Se": 252, "O": 443, "F": 272}, "debye_temperature_of_the_mean_frequency_K": 603, "widest_gap_cm-1": 56, "branch_groups": [{"branches": 36, "range_cm-1": [0, 349], "kinetic_energy_percent": {"F": 35, "O": 23, "Fe": 21, "Se": 13}}, {"branches": 12, "range_cm-1": [395, 616], "kinetic_energy_percent": {"F": 43, "O": 39, "Fe": 12}}, {"branches": 4, "range_cm-1": [672, 796], "kinetic_energy_percent": {"O": 81, "Se": 16}}, {"branches": 2, "range_cm-1": [820, 840], "kinetic_energy_percent": {"O": 91}}], "zero_point_energy_meV_per_atom": 58.5, "vibrational_free_energy_meV_per_atom": {"50 K": 58, "100 K": 55, "200 K": 42, "298 K": 21, "600 K": -81, "1000 K": -272}, "vibrational_entropy_J_per_K_mol_atoms": {"50 K": 2.6, "100 K": 7.6, "200 K": 16.9, "298 K": 24.3, "600 K": 39.6, "1000 K": 51.8}, "isochoric_heat_capacity_J_per_K_mol_atoms": {"50 K": 4.7, "100 K": 10.1, "200 K": 16.7, "298 K": 20.0, "600 K": 23.4, "1000 K": 24.3}, "isochoric_specific_heat_at_298_K_J_per_g_K": 0.538, "mean_on_site_force_constant_N_per_m": {"Cs": 26, "Fe": 294, "Se": 544, "O": 240, "F": 111}, "rms_displacement_along_one_axis_at_298_K_Å": {"Cs": 0.149, "Fe": 0.093, "Se": 0.101, "O": 0.124, "F": 0.146}, "rms_displacement_along_one_axis_at_0_K_Å": {"Cs": 0.049, "Fe": 0.04, "Se": 0.04, "O": 0.063, "F": 0.07}, "rms_displacement_by_axis_at_298_K_Å": {"Cs": {"c": 0.163, "perpendicular to c": 0.142}, "Fe": {"c": 0.124, "perpendicular to c": 0.073}, "Se": {"c": 0.126, "perpendicular to c": 0.085}, "O": {"c": 0.142, "perpendicular to c": 0.114}, "F": {"c": 0.167, "perpendicular to c": 0.133}}}, "structure": {"cell": {"a": 5.48, "c": 10.598}, "sites": [["Cs", "1a", 0, 0, 0], ["Fe", "1b", 0, 0, 0.5], ["Fe", "2d", "1/3", "2/3", 0.2775], ["Se", "2d", "1/3", "2/3", 0.7436], ["O", "6i", 0.4917, 0.5083, 0.8202], ["F", "6i", 0.1667, 0.8333, 0.3947]], "relaxed_in": "r²SCAN+U (U = 2.5 eV on Fe)", "starting_structure": "a calculated one from the Open Quantum Materials Database"}, "ground_state": {"method": "r²SCAN+U", "program": "dft", "energy_above_hull_meV_per_atom": 0, "magnetic_order": "ferrimagnetic", "kind_of_order_is_decided_in_this_method": false}, "notes_on_the_results": {"notes": ["The zone's boundary is listed only where a wave doubles the cell. The softest mode there has 32% of its kinetic energy on Fe, 27% on Se, 24% on F and 16% on O, and moves the atoms mostly perpendicular to c.", "The remaining notes are on the crystal's structure and ground state.", "The magnetic order is undecided, since the lowest states are too close to rank with confidence."]}, "run_times": {"this_property": ["r²SCAN+U single point (18 atoms, 72 k-points, spin-polarised): 30 s on 4 vCPUs (AMD EPYC).", "r²SCAN+U single point, 57 runs (spin-polarised): from 16 s (18 atoms, 72 k-points) to 59 s (36 atoms, 36 k-points) on 16 vCPUs (AMD EPYC), summing to 39 min.", "PBEsol+U single point, 2 runs (18 atoms, spin-polarised): 16 s (75 k-points) and 26 s (196 k-points) on 4 vCPUs (AMD EPYC).", "PBEsol+U relaxation (18 atoms, 75 k-points, spin-polarised, 6 steps): 14 s on 16 vCPUs (AMD EPYC).", "PBEsol+U single point with band energies, 2 runs (18 atoms, 196 k-points, spin-polarised): 10 s (bands at 20 k-points) and 16 s (bands at 53 k-points) on 16 vCPUs (AMD EPYC).", "PBEsol+U DFPT permittivity and Born charges with their ground state (18 atoms, 75 k-points, further k-points of its own for the field's response, spin-polarised): 50 s on 16 vCPUs (AMD EPYC).", "phonopy, phonon spectrum and thermal properties from given force constants (18 atoms): 7 s on 4 vCPUs (AMD EPYC).", "phonopy, phonon density of states from given force constants (18 atoms): 4 s on 4 vCPUs (AMD EPYC).", "phonopy, phonon dispersion from given force constants (18 atoms): 2 s on 4 vCPUs (AMD EPYC).", "Together these used 11 vCPU-hours."]}}